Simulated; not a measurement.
{"formula": "Sc3Pt2", "space_group": "R-3", "property": "electric field gradients and quadrupole couplings", "method": {"name": "r²SCAN", "program": "dft", "known_error": "These runs use's own PAW data, which differ from the ground state's."}, "notes": ["The gradients are for atoms at rest. Vzz is the tensor's principal value of largest size. A coupling is the size of eQVzz/h, for the isotope's tabulated quadrupole moment Q (Stone, IAEA, INDC(NDS)-0833, 2021). A site's number counts its element's sites in the structure's order.", "Spin–orbit coupling is left out, which can move the gradients at and beside Pt. In our tests it moved some heavy elements' by next to nothing, and Bi's in Bi₂Se₃ by over half.", "We haven't compared a gradient at Pt with measurement, so the known error doesn't cover it."], "caution": "Some of these results are doubtful; see the notes after them.", "structure": {"cell": {"a": 8.175, "c": 15.697}, "sites": [["Sc", "3a", 0, 0, 0], ["Sc", "6c", 0, 0, 0.1978], ["Sc", "18f", 0.0049, 0.2596, 0.5946], ["Pt", "18f", 0.0139, 0.6248, 0.5696]], "relaxed_in": "r²SCAN", "starting_structure": "a guess, made by putting other elements into a known structure and scaling its cell"}, "values": {"sites": {"Sc1": {"Vzz_1e21_V_per_m2": 0.7, "asymmetry": 0.0, "isotope": "45Sc", "quadrupole_coupling_size_MHz": 3.73, "highest_NQR_line_MHz": 0.8}, "Sc2": {"Vzz_1e21_V_per_m2": 3.54, "asymmetry": 0.0, "isotope": "45Sc", "quadrupole_coupling_size_MHz": 18.8, "highest_NQR_line_MHz": 4.03}, "Sc3": {"Vzz_1e21_V_per_m2": 3.39, "asymmetry": 0.29, "isotope": "45Sc", "quadrupole_coupling_size_MHz": 18.0, "highest_NQR_line_MHz": 3.83}, "Pt": {"Vzz_1e21_V_per_m2": -27.7, "asymmetry": 0.17, "Vzz_axis": "at 70° to its shortest bond (to Sc)"}}}, "ground_state": {"method": "r²SCAN", "program": "dft", "energy_above_hull_meV_per_atom": 42, "magnetic_order": "none"}, "notes_on_the_results": {"notes": ["By Löwdin's projections in the DFT code, Pt's d orbitals hold 9.03 electrons, and dxy + dx²−y² − (dxz + dyz)/2 − dz² is 0.00, with z along the axis of Vzz. These counts move charge from anions to cations, so they compare only between sites with like neighbours, and to about 0.03 electron. A positive imbalance makes Vzz more positive, but uneven p orbitals, which aren't counted, often outweigh it.", "The gradient at Pt is what is left of large parts that cancel.", "At Sc1, Sc2 and Sc3, a coarser mesh of k-points may change the gradient by up to a quarter, or by 0.04 × 10²¹ V/m² where it is small.", "The remaining notes are on the crystal's structure and ground state.", "The crystal lies 42 meV per atom above another structure of this formula, one from OQMD in space group P-3m1."]}, "run_times": {"this_property": ["r²SCAN single point with electric field gradients (15 atoms, 640 k-points): 2.9 min on 4 vCPUs (Intel Xeon).", "r²SCAN single point with electric field gradients on a coarser k-mesh as a check (15 atoms, 7×7×7 k-mesh): 58 s on 4 vCPUs (Intel Xeon).", "r²SCAN single point (15 atoms, 7×7×7 k-mesh): 37 s on 16 vCPUs (Intel Xeon).", "Together these used 25 vCPU-minutes."]}}